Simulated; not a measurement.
{"material": "amorphous SiO₂/largely crystalline HfO₂ with an oxide layer of 75% Dy and 25% Sr", "family": "dipole layers between amorphous silica and largely crystalline hafnia", "design": {"dopant": "Dy", "codopant": "Sr", "share": 25}, "added_cations_1e14_per_cm2": {"Dy": 5.44, "Sr": 1.81}, "method": "Learned potentials made this structure. NEP89 quenched the two films, and PET-MAD relaxed them, and then, with every mass set to 25 u, melted the middle of the stack at 5000 K, held it at 3200 K for 4.5 ps, cooled it to 1400 K in 9 ps and then to 100 K, and relaxed it. r²SCAN in our DFT code at 500 eV (PAW, Γ point, dipole correction) then relaxed it for up to 12 steps, towards 0.12 eV/Å. Atoms tagged 0 stayed where the potentials put them, and those tagged 2 moved as one body. The undoped stacks' and crystalline oxides' values were calculated beforehand in our DFT code, with the same PAW files. A threshold shift is the vacuum step of a blank, which is the same stack with a layer of HfO₂, less this stack's. The learned potential is poor for open 4f shells, so it melted Y in place of Dy, and only the DFT relaxation tells the two apart. There Dy is trivalent, with its 4f electrons held in the core, so their levels are left out of the gap.", "check_against_measurements": "This method missed its check: for six elements, differences between mean shifts were 0.32 V off, where 0.25 was allowed and predicting no change gives 0.44. That supports a large change's direction, and not its size. The other quantities are unchecked. Measured with Dy alone, in other stacks: about −0.25 V from a 1 nm cap, of which an unknown share reached the interface (Van Elshocht et al., Journal of Vacuum Science and Technology B 27, 209, 2009). Measured with Sr alone, in other stacks: the most negative of five caps of unknown dose (Kirsch et al., Applied Physics Letters, 2008), whose shifts were 0.25 to 0.6 V in size (Sivasubramani et al., VLSI Symposium 2007).", "limits": "There is no silicon channel, gate metal or fixed charge, and the layer was put at the interface by hand. The potentials have no explicit long-range electrostatics. PET-MAD's energies favour large dipoles more than r²SCAN's do, so it probably exaggerates differences between layers. The slab's free faces can set its gap. The melt's height is fixed by an assumed volume for each oxide, which the added thickness mostly repeats.", "note": "This is one small glass. Its step scatters from glass to glass by 0.6 to 1.2 V, depending on the layer, so only the mean of many is a prediction. A state's shares are as our DFT code divides it among the atoms, and another division would give other shares.", "caution": "Some of these results are doubtful; see the notes after them.", "zero_of_the_shifts": "The blank only adds HfO₂ to HfO₂, which should shift nothing, yet its vacuum step lies 0.26 ± 0.05 V from that of the stack with no layer, for an unknown cause. So the zero of these shifts is unsure by about that much, and those from the blank were mostly more negative than the measured ones.", "threshold_shift_of_all_cells_V": {"mean": -0.654, "standard_error": 0.077, "cells": 128, "mean_from_the_stack_with_no_layer": -0.39}, "r2SCAN": {"vacuum_step_hafnia_less_silica_eV": 0.305, "slab_gap_eV": 3.486, "highest_filled_state_shares": {"Si": 0.01, "O": 0.94, "Hf": 0.05, "Dy": 0.0, "Sr": 0.0}, "lowest_empty_state_shares": {"Si": 0.27, "O": 0.69, "Hf": 0.01, "Dy": 0.01, "Sr": 0.03}, "threshold_shift_V": -1.572, "largest_force_left_eV_per_angstrom": 0.107, "dopants": {"Dy": {"effective_coordination_number": 5.08, "oxygen_bond_angstrom": 2.236, "share_of_its_oxygens_on_Si": 0.56, "share_of_its_oxygens_on_Hf": 0.56}, "Sr": {"effective_coordination_number": 6.23, "oxygen_bond_angstrom": 2.633, "share_of_its_oxygens_on_Si": 0.5, "share_of_its_oxygens_on_Hf": 0.5}}, "Si_O_Si_bridges": 39, "oxygens_on_one_Si": 18, "O_O_bonds": 0}, "structure_from_the_learned_potentials": {"cell_angstrom": [10.5, 10.5, 29.0], "elements": "Si O Si O O O O O O Si O O Si O O O Si O O O Si O O O Si O O O O O Si O Si Si Si Si Si Si O O O O O Si Si O O O Si O O Si O Si Si O O Si O Si O O O O Si O O O O O Si O O O O Hf O O O O Hf O O Hf O Hf Hf O O O O O Hf O Hf O Hf O Hf Hf Hf O Hf O Hf O Hf O Hf O O Hf O O Hf O Hf O O O O O O Hf Hf Hf Hf O O O O Hf O O O O O O O O O Hf O O Dy Dy O Dy O O O Dy O O O O Dy Sr O O O Sr Dy", "tags": "1101011001111011100000001111101011110001110010010010100110011011100100011222211212221212111121121112121222112221121122111211122112222222111122121111111111111111111", "positions_angstrom": [[9.178, 1.707, 13.252], [5.753, 4.105, 11.863], [9.562, 9.841, 6.491], [10.135, 6.465, 11.233], [8.583, 8.67, 5.883], [8.333, 4.791, 11.938], [7.736, 2.562, 13.058], [3.155, 3.699, 8.046], [9.185, 4.072, 5.786], [3.865, 7.281, 13.557], [1.651, 0.186, 9.818], [0.244, 8.716, 12.246], [7.88, 8.223, 9.67], [2.905, 9.26, 7.779], [3.831, 9.382, 10.283], [5.229, 3.212, 9.55], [2.458, 9.377, 9.398], [1.441, 1.63, 7.482], [7.373, 2.01, 5.966], [2.531, 6.176, 7.496], [7.741, 3.559, 6.417], [5.068, 5.57, 7.776], [2.299, 7.861, 5.556], [6.284, 1.317, 8.237], [0.178, 7.996, 10.771], [1.183, 3.086, 9.735], [9.513, 8.504, 9.761], [3.364, 3.185, 11.655], [8.54, 4.562, 18.091], [8.574, 0.166, 7.508], [4.19, 9.788, 11.81], [7.752, 3.458, 8.073], [2.549, 0.243, 14.179], [6.651, 2.649, 9.088], [4.466, 3.989, 10.788], [8.418, 4.41, 16.518], [7.122, 0.737, 6.981], [2.515, 6.272, 5.878], [0.587, 4.054, 7.502], [1.185, 9.85, 14.446], [8.187, 7.324, 13.063], [3.779, 5.267, 9.976], [2.121, 0.061, 5.578], [1.067, 1.28, 5.913], [8.536, 6.41, 11.801], [4.037, 5.784, 5.402], [10.129, 0.573, 5.578], [1.569, 8.056, 9.942], [3.575, 5.255, 8.33], [0.416, 9.106, 7.003], [4.624, 8.39, 12.589], [7.108, 8.424, 6.582], [9.957, 1.632, 17.509], [5.492, 5.781, 6.215], [1.964, 9.177, 6.453], [7.146, 9.295, 10.543], [5.358, 0.318, 12.07], [1.657, 3.068, 8.218], [7.347, 8.009, 8.141], [7.272, 3.537, 11.892], [7.727, 6.731, 10.41], [6.373, 9.893, 6.422], [4.371, 7.474, 15.086], [2.279, 7.652, 13.47], [0.885, 8.402, 13.729], [0.985, 2.749, 5.204], [1.237, 5.369, 5.33], [7.585, 2.78, 10.437], [6.233, 7.219, 5.949], [6.572, 4.59, 5.889], [0.334, 4.105, 5.901], [2.83, 10.466, 12.541], [7.869, 10.442, 18.359], [2.374, 8.266, 21.976], [0.611, 3.332, 23.791], [4.123, 7.152, 22.262], [5.869, 5.746, 21.777], [2.426, 2.377, 17.637], [5.331, 9.466, 19.702], [7.627, 0.526, 23.728], [5.914, 0.818, 19.472], [4.119, 3.336, 23.789], [0.618, 0.524, 23.734], [4.117, 1.901, 22.264], [9.885, 6.81, 17.694], [0.623, 7.149, 22.269], [8.889, 8.591, 18.273], [7.615, 3.335, 23.787], [3.645, 4.394, 19.756], [9.854, 2.034, 14.685], [0.584, 6.954, 20.175], [6.438, 0.7, 15.565], [9.366, 4.485, 23.364], [7.684, 4.655, 20.339], [5.868, 4.357, 19.805], [2.362, 0.489, 21.779], [9.34, 5.583, 19.591], [5.059, 0.528, 17.579], [0.701, 6.112, 16.266], [2.365, 4.484, 23.364], [5.27, 9.433, 16.122], [5.867, 3.017, 21.969], [9.466, 0.981, 19.362], [4.116, 5.776, 23.73], [0.613, 1.899, 22.262], [4.129, 8.584, 23.791], [8.114, 7.61, 15.334], [7.916, 7.346, 19.721], [5.868, 4.486, 23.358], [7.623, 8.585, 23.789], [5.874, 8.269, 21.967], [5.77, 7.705, 18.946], [0.722, 1.77, 20.143], [9.366, 5.745, 21.783], [2.27, 5.975, 19.643], [5.912, 2.814, 18.526], [9.376, 9.737, 23.36], [9.377, 8.267, 21.975], [10.036, 4.468, 16.061], [4.031, 1.635, 20.131], [7.773, 5.681, 15.72], [0.628, 8.582, 23.796], [2.251, 1.843, 14.281], [5.73, 2.291, 16.586], [2.335, 2.838, 19.478], [7.618, 1.901, 22.258], [5.876, 9.734, 23.359], [10.301, 9.676, 19.164], [3.938, 7.198, 20.099], [5.87, 0.492, 21.777], [7.614, 5.778, 23.736], [7.623, 7.152, 22.263], [4.12, 0.526, 23.732], [2.364, 3.013, 21.979], [9.372, 0.492, 21.772], [2.359, 5.741, 21.781], [4.727, 3.759, 15.676], [9.166, 9.061, 16.261], [0.05, 7.38, 14.739], [5.585, 5.703, 18.374], [0.617, 5.774, 23.741], [2.374, 9.735, 23.364], [7.662, 1.679, 20.195], [9.365, 3.019, 21.971], [8.588, 0.693, 15.99], [7.014, 9.572, 12.661], [6.653, 8.735, 14.712], [3.462, 3.86, 13.919], [4.019, 5.752, 13.154], [8.655, 0.193, 13.498], [7.622, 3.012, 16.222], [4.179, 5.929, 16.612], [6.999, 8.063, 17.222], [4.442, 8.152, 17.512], [10.152, 2.051, 12.018], [0.891, 4.45, 19.389], [0.911, 2.679, 16.134], [9.647, 4.287, 9.783], [2.232, 6.385, 17.6], [3.758, 10.244, 15.081], [2.089, 4.819, 15.415], [2.758, 9.671, 19.702], [1.643, 1.647, 11.338]]}, "structure_after_r2SCAN": {"cell_angstrom": [10.5, 10.5, 29.0], "elements": "Si O Si O O O O O O Si O O Si O O O Si O O O Si O O O Si O O O O O Si O Si Si Si Si Si Si O O O O O Si Si O O O Si O O Si O Si Si O O Si O Si O O O O Si O O O O O Si O O O O Hf O O O O Hf O O Hf O Hf Hf O O O O O Hf O Hf O Hf O Hf Hf Hf O Hf O Hf O Hf O Hf O O Hf O O Hf O Hf O O O O O O Hf Hf Hf Hf O O O O Hf O O O O O O O O O Hf O O Dy Dy O Dy O O O Dy O O O O Dy Sr O O O Sr Dy", "tags": "1101011001111011100000001111101011110001110010010010100110011011100100011222211212221212111121121112121222112221121122111211122112222222111122121111111111111111111", "positions_angstrom": [[9.209, 1.781, 13.059], [5.704, 4.088, 11.847], [9.562, 9.841, 6.491], [10.125, 6.429, 11.144], [8.583, 8.67, 5.883], [8.272, 4.812, 11.908], [7.721, 2.562, 13.002], [3.155, 3.699, 8.046], [9.185, 4.072, 5.786], [3.899, 7.262, 13.323], [1.614, 0.151, 9.808], [0.244, 8.722, 12.11], [7.896, 8.235, 9.651], [2.905, 9.26, 7.779], [3.863, 9.39, 10.166], [5.232, 3.287, 9.493], [2.446, 9.365, 9.376], [1.441, 1.63, 7.482], [7.373, 2.01, 5.966], [2.531, 6.176, 7.496], [7.741, 3.559, 6.417], [5.068, 5.57, 7.776], [2.299, 7.861, 5.556], [6.284, 1.317, 8.237], [0.187, 7.951, 10.674], [1.238, 3.052, 9.734], [9.532, 8.458, 9.656], [3.347, 3.145, 11.539], [8.627, 4.542, 17.827], [8.574, 0.166, 7.508], [4.241, 9.797, 11.68], [7.752, 3.458, 8.073], [2.585, 0.236, 14.018], [6.634, 2.663, 9.072], [4.443, 4.017, 10.748], [8.477, 4.427, 16.254], [7.122, 0.737, 6.981], [2.515, 6.272, 5.878], [0.587, 4.054, 7.502], [1.214, 9.866, 14.293], [8.246, 7.361, 12.977], [3.75, 5.301, 9.96], [2.121, 0.061, 5.578], [1.067, 1.28, 5.913], [8.533, 6.419, 11.736], [4.037, 5.784, 5.402], [10.129, 0.573, 5.578], [1.592, 8.013, 9.872], [3.575, 5.255, 8.33], [0.416, 9.106, 7.003], [4.704, 8.401, 12.422], [7.108, 8.424, 6.582], [10.038, 1.7, 17.232], [5.492, 5.781, 6.215], [1.964, 9.177, 6.453], [7.214, 9.371, 10.476], [5.364, 0.378, 11.93], [1.657, 3.068, 8.218], [7.347, 8.009, 8.141], [7.222, 3.553, 11.872], [7.688, 6.764, 10.385], [6.373, 9.893, 6.422], [4.432, 7.384, 14.838], [2.334, 7.716, 13.252], [0.934, 8.421, 13.566], [0.985, 2.749, 5.204], [1.237, 5.369, 5.33], [7.539, 2.773, 10.43], [6.233, 7.219, 5.949], [6.572, 4.59, 5.889], [0.334, 4.105, 5.901], [2.864, 10.422, 12.397], [7.97, 10.503, 18.081], [2.479, 8.372, 21.632], [0.716, 3.438, 23.448], [4.228, 7.258, 21.919], [5.974, 5.852, 21.433], [2.534, 2.385, 17.324], [5.363, 9.564, 19.387], [7.732, 0.632, 23.384], [6.018, 0.889, 19.165], [4.224, 3.442, 23.446], [0.722, 0.629, 23.39], [4.222, 2.007, 21.921], [9.902, 6.836, 17.409], [0.728, 7.255, 21.926], [8.999, 8.652, 18.045], [7.72, 3.441, 23.443], [3.728, 4.498, 19.318], [9.935, 2.07, 14.459], [0.671, 7.052, 19.825], [6.524, 0.721, 15.229], [9.47, 4.591, 23.021], [7.8, 4.702, 20.068], [6.007, 4.39, 19.507], [2.466, 0.595, 21.436], [9.459, 5.6, 19.285], [5.166, 0.578, 17.275], [0.77, 6.131, 16.035], [2.47, 4.59, 23.021], [5.344, 9.463, 15.911], [5.972, 3.123, 21.626], [9.563, 1.063, 19.09], [4.22, 5.882, 23.387], [0.718, 2.005, 21.919], [4.234, 8.69, 23.447], [8.151, 7.621, 15.187], [7.98, 7.441, 19.49], [5.973, 4.592, 23.015], [7.728, 8.691, 23.445], [5.978, 8.375, 21.624], [5.871, 7.775, 18.744], [0.82, 1.878, 19.807], [9.471, 5.851, 21.44], [2.353, 6.061, 19.326], [6.014, 2.872, 18.186], [9.481, 9.843, 23.016], [9.482, 8.373, 21.632], [10.074, 4.514, 15.763], [4.148, 1.764, 19.795], [7.766, 5.684, 15.499], [0.733, 8.688, 23.453], [2.27, 1.838, 14.029], [5.824, 2.322, 16.265], [2.458, 2.91, 19.144], [7.723, 2.007, 21.915], [5.981, 9.84, 23.016], [10.418, 9.763, 18.87], [4.018, 7.278, 19.774], [5.975, 0.598, 21.433], [7.719, 5.884, 23.393], [7.728, 7.258, 21.92], [4.225, 0.632, 23.389], [2.469, 3.119, 21.636], [9.476, 0.598, 21.429], [2.464, 5.847, 21.437], [4.823, 3.819, 15.414], [9.257, 9.101, 16.029], [0.126, 7.383, 14.552], [5.754, 5.787, 18.13], [0.722, 5.88, 23.398], [2.479, 9.84, 23.021], [7.756, 1.794, 19.857], [9.47, 3.125, 21.627], [8.67, 0.71, 15.77], [7.04, 9.696, 12.587], [6.693, 8.732, 14.53], [3.485, 3.889, 13.75], [3.952, 5.752, 12.818], [8.794, 0.234, 13.23], [7.708, 3.021, 15.93], [4.296, 5.941, 16.441], [7.095, 8.129, 17.019], [4.552, 8.161, 17.255], [10.106, 2.255, 11.8], [0.96, 4.537, 19.02], [0.963, 2.742, 15.885], [9.682, 4.083, 9.941], [2.313, 6.485, 17.297], [3.788, 10.244, 14.916], [2.121, 4.788, 15.207], [2.797, 9.729, 19.345], [1.648, 1.629, 11.331]]}, "notes_on_the_results": {"known_limit": "Where our DFT code holds a lanthanide's 4f shell in the core, it uses pslibrary's PAW files with an added f projector. That projector was set by agreement with VASP, so a repeat in VASP isn't wholly independent. "}, "run_times": ["melt and quench of 2 cells with the learned potential PET-MAD, 64 runs (163 atoms): 3,008 to 5,317 s each on 4 vCPUs (AMD EPYC, Intel Xeon).", "r²SCAN relaxation in our DFT code, 128 runs (163 atoms): 132 to 800 s each on 16 vCPUs (AMD EPYC, Intel Xeon).", "HSE06 single point in our DFT code, 4 runs (163 atoms): 485 to 1,202 s each on 16 vCPUs (AMD EPYC, Intel Xeon)."]}